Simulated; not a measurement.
{"material": "amorphous Al₆₇Zr₂₇Nb₆ oxide", "nominal_atomic_percent": {"Al": 24.86, "Nb": 2.23, "O": 62.89, "Zr": 10.02}, "how_its_cells_were_made": "The learned potential PET-MAD-S 1.6 cooled 6 melts of about 100 atoms (starting temperature 3600 to 3800 K) at 79 to 84 K/ps, with its pressure corrected to DFT's, to 45% of their starting temperature, and then to 300 K in a few ps. VASP, in r²SCAN+rVV10 without spin, then relaxed each glass's atoms and volume at 0 K. Springs kept the hot anions from pairing. So fast a quench leaves more disorder than a real glass has, and the composition may really crystallise or unmix.", "cell": "Number 3 of 6. One cell's values scatter about the glass's.", "atoms_in_the_cell": {"Al": 25, "Nb": 3, "O": 65, "Zr": 10}, "structure": {"method": "A learned potential's quench, last relaxed in r²SCAN+rVV10 by our DFT code.", "cubic_cell_side_angstrom": 10.612, "positions_angstrom": {"Al": [[3.92, 0.85, 2.53], [6.0, 4.97, 8.09], [3.75, 6.67, 6.63], [5.41, 6.13, 3.73], [8.68, 7.18, 1.85], [3.48, 4.17, 7.42], [1.88, 7.88, 4.26], [1.0, 2.49, 2.5], [9.18, 0.51, 3.19], [10.22, 0.87, 0.04], [7.46, 10.11, 9.09], [3.75, 3.2, 4.48], [1.39, 2.75, 9.9], [7.24, 3.86, 5.3], [7.83, 0.87, 6.15], [4.56, 10.48, 10.17], [0.59, 8.4, 10.49], [10.27, 2.75, 5.45], [10.59, 10.23, 8.37], [9.3, 7.99, 7.62], [5.88, 8.1, 8.37], [2.47, 5.08, 3.33], [6.06, 0.91, 4.12], [1.37, 9.97, 2.23], [3.35, 7.58, 1.35]], "Nb": [[4.57, 2.88, 10.41], [0.59, 4.82, 7.86], [7.48, 1.54, 0.91]], "O": [[2.48, 5.71, 7.43], [6.42, 2.09, 9.96], [4.73, 1.13, 0.97], [4.7, 8.09, 7.07], [5.26, 4.23, 0.86], [0.54, 4.29, 6.0], [9.77, 3.81, 8.29], [8.84, 2.27, 10.34], [2.23, 3.33, 3.5], [6.9, 10.28, 0.34], [0.67, 1.22, 9.11], [3.66, 1.08, 9.22], [10.21, 7.33, 0.93], [4.08, 4.94, 4.05], [10.29, 6.41, 7.42], [2.21, 8.4, 2.52], [4.01, 0.32, 6.36], [2.84, 3.18, 0.25], [9.21, 6.31, 3.4], [8.84, 10.61, 4.86], [10.58, 8.46, 8.9], [7.47, 2.94, 2.13], [7.07, 4.03, 7.02], [4.83, 10.13, 3.34], [7.22, 4.57, 9.41], [6.94, 2.11, 5.09], [8.53, 7.3, 6.03], [4.3, 9.09, 0.72], [3.38, 7.36, 5.07], [5.61, 9.68, 9.01], [9.16, 0.63, 1.45], [0.76, 9.98, 0.57], [9.07, 2.08, 6.61], [4.84, 5.33, 6.75], [6.73, 4.96, 4.0], [5.04, 7.01, 2.1], [9.18, 10.48, 9.51], [8.08, 8.59, 2.85], [3.51, 2.95, 6.16], [7.65, 8.42, 8.31], [2.2, 0.9, 2.48], [6.46, 10.21, 5.42], [5.68, 6.51, 9.1], [0.61, 2.16, 0.81], [7.24, 7.64, 0.74], [1.47, 10.13, 7.34], [0.9, 4.63, 9.88], [9.6, 9.67, 6.95], [8.27, 5.45, 1.28], [2.05, 7.41, 0.03], [1.33, 6.13, 4.07], [0.31, 8.05, 5.15], [0.06, 10.14, 3.33], [4.66, 3.83, 8.72], [10.07, 2.21, 3.55], [7.17, 0.46, 2.79], [2.05, 3.22, 8.2], [8.99, 4.14, 4.89], [0.96, 1.53, 5.77], [4.68, 1.99, 3.65], [0.24, 4.34, 2.2], [2.33, 9.6, 4.76], [5.96, 7.73, 4.46], [2.72, 5.81, 1.77], [7.34, 0.82, 7.86]], "Zr": [[10.16, 6.13, 5.17], [8.85, 4.24, 2.81], [6.53, 5.72, 0.27], [6.22, 9.05, 1.82], [7.72, 8.63, 4.82], [2.56, 1.23, 7.36], [8.04, 2.74, 8.46], [0.43, 10.16, 5.47], [0.93, 5.74, 0.86], [4.32, 9.32, 5.34]]}}, "density": {"method": "The volume that VASP's r²SCAN+rVV10 gave after the learned potential's quench.", "known_error": "It was 4% from the measured density (root mean square) in 45 oxide glasses and dense films.", "g_per_cm3": 4.04}, "thermal_conductivity": {"method": "Calculated by the harmonic theory of Allen and Feldman, in r²SCAN+rVV10 without spin, by our plane-wave PAW DFT code. That relaxed the cell's atoms again at its volume, to 0.003 eV/Å, and found its force constants by perturbation theory, at 500 eV and Γ. They were interpolated to 4×4×4 wavevectors, with the long-ranged forces of the Born charges. A mode's diffusivity sums its couplings to the others by the heat flux, and we gave that sum's delta function a Gaussian's standard deviation of 1.4 meV, which is four spacings of the lower half of the modes. The modes have Bose–Einstein statistics, and the structure is frozen at every temperature. Anharmonicity, the long free paths of sound waves, any electrons' heat and a film's interfaces are left out.", "known_error": "It usually reads low, and it failed its check on films. For about 55 bulk oxide glasses at room temperature, it gave a median 0.8 of the measured value, and 0.65 to 1.1 for eight in ten. About a quarter of those were measured as diffusivities, which we multiplied by our own heat capacities. For 19 oxide and nitride films the median was 0.8 too, but that range was 0.5 to 1.6, and it predicted the changes between one laboratory's films no better than assuming none. In–Zn and In–Ga–Zn oxides read 0.45 to 0.75, and no oxide of Hf or Zr could be checked. Other temperatures are nearly unchecked, and the cold values can be much lower still, as Si₃N₄'s was at 100 K.", "at_300_k_w_per_m_k": 1.15, "along_x_y_and_z_at_300_k_w_per_m_k": [1.11, 1.21, 1.12], "by_temperature_w_per_m_k": {"100 K": 0.469, "150 K": 0.713, "200 K": 0.902, "250 K": 1.04, "300 K": 1.15, "400 K": 1.28, "500 K": 1.36, "600 K": 1.4}}, "dielectric_response": {"method": "Perturbation theory in r²SCAN+rVV10 by our DFT code, on a shifted 2×2×2 mesh, with the ions' part from the harmonic modes at Γ. One soft mode can dominate that part in a cell.", "known_error": "These weren't themselves checked against measurements. In 356 oxide cells both constants were a median 2% above those of a method in VASP, whose static constant erred by about 25% against measured oxides. That one was 1.6 to 1.8 times too high for five of nine films with much La or Zr, and only 0.4 to 0.6 of the four highest measured constants, those of Nb₂O₅, SrTa₂O₆, LaLuO₃ and a bismuth borate.", "electronic_dielectric_constant": 3.56, "static_dielectric_constant": 13.0, "mean_born_charges_e": {"Al": 2.89, "Nb": 5.64, "O": -2.12, "Zr": 4.89}}, "run_times": ["r²SCAN+rVV10 relaxation, perturbation theory with a field and Allen–Feldman sums in our DFT code (103 atoms): 488 s on 16 vCPUs (AMD EPYC)."]}